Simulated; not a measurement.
{"material": "amorphous SiO₂/largely crystalline HfO₂ with an oxide layer of Dy, at 3.6×10¹⁴ cations/cm²", "family": "thinner and thicker dipole layers between amorphous silica and largely crystalline hafnia", "design": {"dopant": "Dy", "codopant": null, "share": 50, "cations": 4}, "added_cations_1e14_per_cm2": {"Dy": 3.63}, "method": "Learned potentials made this structure. NEP89 quenched the two films, and PET-MAD relaxed them, and then, with every mass set to 25 u, melted the middle of the stack at 5000 K, held it at 3200 K for 4.5 ps, cooled it to 1400 K in 9 ps and then to 100 K, and relaxed it. r²SCAN in our DFT code at 500 eV (PAW, Γ point, dipole correction) then relaxed it for up to 12 steps, towards 0.12 eV/Å. Atoms tagged 0 stayed where the potentials put them, and those tagged 2 moved as one body. The undoped stacks' and crystalline oxides' values were calculated beforehand in our DFT code, with the same PAW files. A threshold shift is the vacuum step of a blank, which is the same stack with a layer of HfO₂, less this stack's. The learned potential is poor for open 4f shells, so it melted Y in place of Dy, and only the DFT relaxation tells the two apart. There Dy is trivalent, with its 4f electrons held in the core, so their levels are left out of the gap. The blank's layer has as many cations as this one. What HSE06 adds to the blank is taken from a blank with eight. No cell was tested for whether bonds still join the silica to the hafnia.", "check_against_measurements": "At this dose the method failed its check. With La, Al and Y, mean shifts from the blank were 0.165 V off, where predicting no shift gives 0.166, though the three came out in the measured order. From the stack with no layer, which wasn't the check's zero, they were 0.05 V off. The measured values were interpolated or scaled from other doses, and the other elements and quantities are unchecked at this one. Measured with Dy alone, in other stacks: about −0.25 V from a 1 nm cap, of which an unknown share reached the interface (Van Elshocht et al., Journal of Vacuum Science and Technology B 27, 209, 2009).", "limits": "There is no silicon channel, gate metal or fixed charge, and the layer was put at the interface by hand. The potentials have no explicit long-range electrostatics. PET-MAD's energies favour large dipoles more than r²SCAN's do, so it probably exaggerates differences between layers. The slab's free faces can set its gap. The melt's height is fixed by an assumed volume for each oxide, which the added thickness mostly repeats.", "note": "This is one small glass. Its step scatters from glass to glass by 0.6 to 1.2 V, depending on the layer, so only the mean of many is a prediction. A state's shares are as our DFT code divides it among the atoms, and another division would give other shares.", "caution": "Some of these results are doubtful; see the notes after them.", "zero_of_the_shifts": "The blank only adds HfO₂ to HfO₂, which should shift nothing, yet its vacuum step lies 0.21 ± 0.05 V from that of the stack with no layer, for an unknown cause. So the zero of these shifts is unsure by about that much, and those from the blank were mostly more negative than the measured ones. This layer's mean shift is negative from the blank and positive from the stack with no layer, so the calculation doesn't show which way it moves a threshold.", "threshold_shift_of_all_cells_V": {"mean": -0.096, "standard_error": 0.072, "cells": 127, "mean_from_the_stack_with_no_layer": 0.116}, "r2SCAN": {"vacuum_step_hafnia_less_silica_eV": -0.887, "slab_gap_eV": 3.951, "highest_filled_state_shares": {"Si": 0.04, "O": 0.94, "Hf": 0.0, "Dy": 0.01}, "lowest_empty_state_shares": {"Si": 0.0, "O": 0.39, "Hf": 0.61, "Dy": 0.0}, "threshold_shift_V": -0.933, "largest_force_left_eV_per_angstrom": 0.098, "dopants": {"Dy": {"effective_coordination_number": 4.9, "oxygen_bond_angstrom": 2.226, "share_of_its_oxygens_on_Si": 0.53, "share_of_its_oxygens_on_Hf": 0.58}}, "Si_O_Si_bridges": 40, "oxygens_on_one_Si": 15, "O_O_bonds": 0}, "structure_from_the_learned_potentials": {"cell_angstrom": [10.5, 10.5, 28.0], "elements": "Si Si Si O O O O O Si O O O O O O O O O Si O Si O O O Si O O O O O Si O Si O O Si Si O Si Si Si O O O Si O O O Si O O Si O Si Si O O O O O O O O Si O O O Si Si O Si Si Hf O O Hf Hf O Hf O O O O O O Hf O Hf O Hf Hf O O Hf Hf O O O O Hf O O Hf O O O O Hf Hf Hf O Hf O O O O O Hf O O O O O Hf O Hf Hf O Hf O O O Hf O Hf O O O O O Hf O O O Dy O O O O O Dy Dy Dy O", "tags": "1010001100100101101101001010101101011000111101100110110100011001010110001221222122211212222212121222111211211122111121211121212211112222212111211111111111", "positions_angstrom": [[4.723, 8.456, 11.57], [5.356, 6.507, 6.064], [5.528, 1.738, 9.507], [4.18, 5.397, 5.903], [1.628, 4.806, 5.831], [1.114, 8.47, 7.998], [4.857, 2.734, 10.625], [5.626, 4.675, 12.508], [8.049, 5.33, 6.275], [6.78, 2.412, 8.728], [10.217, 10.404, 14.596], [6.089, 2.103, 6.211], [2.906, 4.525, 8.127], [3.272, 3.596, 12.657], [0.042, 10.028, 6.199], [8.01, 6.542, 16.861], [7.589, 6.413, 12.509], [6.75, 5.894, 5.47], [2.88, 5.583, 9.386], [5.491, 9.741, 12.279], [1.043, 8.726, 6.405], [5.286, 8.16, 10.052], [2.514, 9.02, 5.846], [9.442, 9.755, 8.532], [0.189, 1.934, 9.602], [4.476, 9.098, 7.75], [3.155, 8.867, 11.55], [7.927, 3.803, 6.784], [2.532, 0.114, 14.843], [8.487, 1.21, 6.98], [0.349, 4.509, 10.611], [9.786, 1.396, 10.707], [0.017, 8.71, 9.155], [9.087, 2.164, 14.981], [3.513, 2.834, 6.19], [1.09, 10.356, 15.432], [1.318, 6.975, 14.168], [0.571, 7.324, 5.745], [4.574, 1.642, 6.563], [4.758, 7.742, 8.584], [4.443, 4.019, 11.606], [0.05, 3.987, 12.05], [6.305, 0.58, 10.349], [7.793, 0.616, 12.835], [0.358, 5.767, 6.184], [0.983, 3.285, 9.682], [0.689, 9.034, 10.542], [5.62, 6.753, 7.646], [9.351, 6.058, 8.71], [1.449, 5.679, 10.207], [9.384, 4.987, 9.923], [4.083, 9.208, 6.169], [3.95, 5.125, 10.503], [2.38, 3.898, 14.036], [9.804, 0.37, 7.403], [9.565, 7.433, 9.542], [4.896, 7.964, 5.444], [0.142, 5.61, 7.805], [4.504, 1.344, 8.168], [1.004, 7.878, 12.743], [1.794, 5.438, 13.905], [0.369, 1.413, 8.107], [4.37, 0.25, 5.745], [6.115, 6.157, 13.101], [9.456, 5.36, 5.449], [3.291, 3.667, 15.404], [3.315, 7.041, 8.75], [1.609, 9.222, 11.905], [6.974, 10.316, 11.664], [8.207, 6.273, 7.596], [3.06, 4.377, 6.503], [7.349, 2.369, 7.192], [6.377, 7.843, 16.156], [9.816, 5.199, 22.499], [6.32, 8.006, 22.555], [8.108, 10.004, 18.403], [1.07, 9.157, 22.124], [9.818, 10.449, 22.501], [8.067, 3.907, 22.128], [4.362, 1.322, 16.909], [1.068, 7.687, 20.733], [1.067, 5.163, 20.541], [2.817, 5.2, 22.495], [1.036, 1.047, 16.684], [1.281, 0.18, 12.376], [2.818, 1.324, 21.025], [0.999, 9.124, 16.557], [8.07, 9.156, 22.128], [6.315, 2.757, 22.556], [6.317, 1.32, 21.03], [1.068, 3.907, 22.123], [8.066, 2.436, 20.742], [6.319, 6.402, 19.022], [2.819, 6.573, 21.025], [7.869, 5.242, 18.371], [4.576, 10.413, 20.542], [6.528, 9.234, 14.726], [2.819, 8.009, 22.551], [4.574, 5.164, 20.543], [4.568, 3.907, 22.126], [0.79, 3.553, 17.302], [2.822, 6.441, 18.923], [1.056, 10.263, 18.464], [8.069, 7.686, 20.739], [8.184, 0.864, 16.938], [1.255, 2.78, 14.252], [8.067, 5.16, 20.545], [2.914, 7.783, 16.875], [9.828, 7.56, 16.809], [2.67, 2.528, 16.929], [4.571, 7.688, 20.737], [9.816, 1.321, 21.028], [3.098, 3.977, 18.233], [8.46, 3.488, 17.65], [1.202, 6.549, 17.006], [4.496, 9.169, 16.434], [8.067, 10.411, 20.546], [8.01, 0.201, 14.896], [6.318, 5.197, 22.502], [9.913, 1.072, 18.829], [6.133, 6.453, 14.691], [4.611, 6.694, 16.932], [1.066, 10.412, 20.541], [9.75, 2.273, 16.827], [9.821, 8.009, 22.551], [4.592, 10.289, 18.299], [4.572, 9.157, 22.126], [1.066, 2.436, 20.734], [1.238, 5.169, 18.42], [2.668, 1.151, 18.85], [6.353, 9.068, 18.121], [9.822, 6.039, 18.747], [6.32, 6.571, 21.029], [4.569, 2.438, 20.736], [9.817, 6.572, 21.027], [6.319, 10.447, 22.504], [2.82, 10.45, 22.494], [6.338, 1.334, 15.084], [2.816, 2.759, 22.549], [10.327, 7.128, 14.84], [4.61, 5.387, 18.431], [2.84, 9.131, 18.444], [9.818, 2.759, 22.553], [9.861, 8.905, 18.521], [4.683, 0.0, 14.67], [4.973, 7.169, 12.472], [8.379, 8.971, 16.358], [7.935, 9.089, 11.286], [2.545, 7.711, 14.904], [6.291, 1.041, 18.879], [9.16, 7.569, 11.973], [10.318, 1.834, 12.988], [6.437, 2.287, 17.024], [6.055, 4.23, 17.779]]}, "structure_after_r2SCAN": {"cell_angstrom": [10.5, 10.5, 28.0], "elements": "Si Si Si O O O O O Si O O O O O O O O O Si O Si O O O Si O O O O O Si O Si O O Si Si O Si Si Si O O O Si O O O Si O O Si O Si Si O O O O O O O O Si O O O Si Si O Si Si Hf O O Hf Hf O Hf O O O O O O Hf O Hf O Hf Hf O O Hf Hf O O O O Hf O O Hf O O O O Hf Hf Hf O Hf O O O O O Hf O O O O O Hf O Hf Hf O Hf O O O Hf O Hf O O O O O Hf O O O Dy O O O O O Dy Dy Dy O", "tags": "1010001100100101101101001010101101011000111101100110110100011001010110001221222122211212222212121222111211211122111121211121212211112222212111211111111111", "positions_angstrom": [[4.721, 8.443, 11.5], [5.356, 6.507, 6.064], [5.531, 1.696, 9.465], [4.18, 5.397, 5.903], [1.628, 4.806, 5.831], [1.114, 8.47, 7.998], [4.864, 2.644, 10.617], [5.55, 4.6, 12.479], [8.049, 5.33, 6.275], [6.78, 2.412, 8.728], [10.108, 10.365, 14.238], [6.089, 2.103, 6.211], [2.906, 4.525, 8.127], [3.135, 3.61, 12.429], [0.042, 10.028, 6.199], [7.885, 6.639, 16.539], [7.516, 6.321, 12.372], [6.75, 5.894, 5.47], [2.902, 5.58, 9.368], [5.494, 9.734, 12.16], [1.043, 8.726, 6.405], [5.336, 8.138, 10.02], [2.514, 9.02, 5.846], [9.442, 9.755, 8.532], [0.196, 1.934, 9.594], [4.476, 9.098, 7.75], [3.183, 8.932, 11.462], [7.927, 3.803, 6.784], [2.398, 0.101, 14.589], [8.487, 1.21, 6.98], [0.377, 4.503, 10.587], [9.709, 1.46, 10.656], [0.017, 8.71, 9.155], [9.038, 2.151, 14.686], [3.513, 2.834, 6.19], [0.945, 10.348, 15.134], [1.239, 7.05, 13.911], [0.571, 7.324, 5.745], [4.574, 1.642, 6.563], [4.758, 7.742, 8.584], [4.426, 3.97, 11.502], [0.084, 3.993, 12.037], [6.302, 0.469, 10.186], [7.768, 0.653, 12.603], [0.358, 5.767, 6.184], [1.031, 3.256, 9.703], [0.764, 9.24, 10.408], [5.62, 6.753, 7.646], [9.351, 6.058, 8.71], [1.492, 5.658, 10.212], [9.413, 4.946, 9.89], [4.083, 9.208, 6.169], [4.041, 5.098, 10.396], [2.375, 4.03, 13.831], [9.804, 0.37, 7.403], [9.627, 7.41, 9.584], [4.896, 7.964, 5.444], [0.142, 5.61, 7.805], [4.504, 1.344, 8.168], [1.004, 7.978, 12.511], [1.704, 5.515, 13.641], [0.369, 1.413, 8.107], [4.37, 0.25, 5.745], [6.05, 6.096, 12.985], [9.456, 5.36, 5.449], [3.381, 3.92, 15.126], [3.315, 7.041, 8.75], [1.644, 9.351, 11.768], [6.975, 10.265, 11.512], [8.207, 6.273, 7.596], [3.06, 4.377, 6.503], [7.349, 2.369, 7.192], [6.22, 7.874, 15.946], [9.635, 5.304, 22.11], [6.139, 8.11, 22.165], [7.966, 10.073, 18.05], [0.889, 9.262, 21.734], [9.637, 10.553, 22.111], [7.886, 4.011, 21.739], [4.161, 1.407, 16.474], [0.887, 7.792, 20.344], [0.886, 5.267, 20.152], [2.636, 5.304, 22.105], [0.839, 1.059, 16.335], [1.387, 0.351, 12.187], [2.637, 1.428, 20.635], [0.842, 9.134, 16.261], [7.889, 9.26, 21.738], [6.134, 2.861, 22.166], [6.136, 1.424, 20.641], [0.887, 4.012, 21.733], [7.885, 2.54, 20.352], [6.137, 6.49, 18.627], [2.638, 6.678, 20.635], [7.69, 5.318, 18.013], [4.396, 10.517, 20.153], [6.414, 9.238, 14.516], [2.638, 8.114, 22.161], [4.392, 5.268, 20.154], [4.388, 4.011, 21.736], [0.604, 3.588, 16.977], [2.648, 6.529, 18.524], [0.922, 10.336, 18.114], [7.888, 7.791, 20.349], [7.954, 0.96, 16.609], [1.36, 2.841, 14.315], [7.886, 5.264, 20.155], [2.767, 7.836, 16.63], [9.698, 7.612, 16.553], [2.459, 2.624, 16.382], [4.39, 7.792, 20.347], [9.635, 1.425, 20.638], [2.903, 4.05, 17.789], [8.27, 3.585, 17.259], [1.043, 6.556, 16.599], [4.332, 9.237, 16.169], [7.886, 10.515, 20.156], [7.893, 0.234, 14.617], [6.136, 5.302, 22.112], [9.725, 1.156, 18.455], [6.067, 6.411, 14.557], [4.45, 6.762, 16.602], [0.886, 10.517, 20.151], [9.574, 2.32, 16.578], [9.64, 8.113, 22.162], [4.401, 10.433, 17.937], [4.391, 9.262, 21.736], [0.885, 2.54, 20.344], [1.085, 5.208, 18.042], [2.51, 1.234, 18.46], [6.21, 9.167, 17.815], [9.668, 6.142, 18.361], [6.138, 6.675, 20.639], [4.388, 2.542, 20.346], [9.636, 6.676, 20.637], [6.138, 10.552, 22.114], [2.638, 10.554, 22.104], [6.197, 1.362, 14.691], [2.635, 2.864, 22.159], [10.171, 7.198, 14.437], [4.429, 5.41, 18.05], [2.667, 9.216, 18.152], [9.638, 2.863, 22.163], [9.723, 8.966, 18.229], [4.56, 0.003, 14.374], [4.91, 7.132, 12.38], [8.316, 9.066, 16.081], [7.932, 9.01, 11.246], [2.449, 7.782, 14.65], [6.059, 1.181, 18.485], [9.116, 7.546, 12.13], [10.337, 1.886, 12.86], [6.228, 2.389, 16.599], [5.905, 4.325, 17.4]]}, "notes_on_the_results": {"known_limit": "Where our DFT code holds a lanthanide's 4f shell in the core, it uses pslibrary's PAW files with an added f projector. That projector was set by agreement with VASP, so a repeat in VASP isn't wholly independent. "}, "run_times": ["melt and quench of 2 cells with the learned potential PET-MAD, 64 runs (154 atoms): 2,453 to 8,651 s each on 4 vCPUs (AMD EPYC, Intel Xeon).", "r²SCAN relaxation in our DFT code, 128 runs (154 atoms): 119 to 1,497 s each on 16 vCPUs (AMD EPYC, Intel Xeon).", "HSE06 single point in our DFT code, 4 runs (154 atoms): 420 to 805 s each on 16 vCPUs (AMD EPYC, Intel Xeon)."]}